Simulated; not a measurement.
{"formula": "Ge", "space_group": "Fd-3m", "property": "a dopant's or impurity's charge states, levels and formation energy", "of": {"defect": "interstitial N"}, "series": ["Guests between the atoms in Ge (Fd-3m)", "N between the atoms in different crystals"], "results": {"r²SCAN": {"method": {"name": "r²SCAN supercell at one k-point, searched from several starting structures in PBEsol, with more supplied afterwards, corrected for its size, and set against HSE06's band edges, with the energies of the states that are stable or nearly so from a larger supercell of 128 atoms at four k-points", "program": "VASP 6.6.1 for the supercells and the alignment of the band edges, and our DFT code for the host's permittivities, gap in HSE06 and competing phases, with our own scripts for the search, the relaxations and the size correction", "known_error": "As it's run here, against 10 measured levels of interstitials (all in Si or Ge), this method was 0.08 eV off on average, or 7% of the gap (18% at worst), where guessing mid-gap is 27% off. Any that it didn't find in the gap (2) count as at its edge. That passed our mark. For impurities of all sorts it missed our pass mark in Ge, since it lacked over a fifth of the levels and it often mistook the change from one guest to another: 29 levels were 24% of the gap off on average, and mostly too high. The tests of the method as it's run here weren't blind: the calculation, and our rules for which values count, were refined after results on those cases had been seen, though nothing was fitted to them. Formation energies were checked only for 8 interstitial 3d metals in Si, and were 0.43 eV (16%) from measured ones on average, and mostly too low.", "formation_energies": "They are VASP's, all shifted by under 0.01 eV, which is our DFT code's difference from it on single points at a charge of −1, each with its own elements. That is because VASP's PAW files here are lighter."}, "values": {"host_band_gap_in_HSE06_eV": 0.76, "stable_charges": [1, 0, -1], "further_charges_may_be_stable": true, "transition_levels": [{"charges": "+1/0", "above_valence_band_eV": 0.23, "below_conduction_band_eV": 0.53}, {"charges": "0/-1", "above_valence_band_eV": 0.28, "below_conduction_band_eV": 0.48}], "formation_energy_with_fermi_level_at_valence_band_top_eV": {"+1": 3.58, "0": 3.81, "-1": 4.08}, "formation_energy_with_fermi_level_in_mid_gap_eV": 3.7, "growth_for_these_energies": {"favours_the_defect": "most", "chemical_potentials_from_elements_at_0_K_eV": {"N": -1.03}, "in_equilibrium_with": ["N₂ gas at 1000 K and 1 bar"]}, "unpaired_electrons": {"+1": 0, "0": 1, "-1": 0}, "capture_of_a_carrier": {"check_of_the_relaxation_energy": {"method": "r²SCAN in VASP, on its own structures, corrected for each cell's size", "in_the_first_supercell_at_one_k_point_eV": 0.51, "in_128_atoms_with_four_k_points_eV": 0.45, "note": "If the defect's level is nearly degenerate, those four can hide a real Jahn–Teller distortion, and that cell's value may itself be too low."}, "charge_before": 0, "captures": "electron", "zero_phonon_line_eV": 0.48, "relaxation_energy_eV": 0.51, "mean_phonon_energy_meV": 20, "huang_rhys_factor": null, "classical_barrier_to_nonradiative_capture_eV": 0.0, "emission_peak_if_radiative_eV": null, "emission_width_at_300_K_eV": null}}, "bader_charges": {"method": "Bader's partition of r²SCAN's density in our DFT code, on VASP's structures and spins, in units of e. They are usually much smaller than formal charges.", "by_the_cell's_charge": {"+1": {"guest": -1.6, "nearest_neighbours": [{"element": "Ge", "count": 3, "mean_charge": 0.57, "in_the_perfect_crystal": 0.0}]}, "0": {"guest": -1.59, "nearest_neighbours": [{"element": "Ge", "count": 3, "mean_charge": 0.53, "in_the_perfect_crystal": 0.0}]}, "−1": {"guest": -1.47, "nearest_neighbours": [{"element": "Ge", "count": 2, "mean_charge": 0.58, "in_the_perfect_crystal": 0.0}]}}}, "second_code": {"method": "Our DFT code repeated the stable states in r²SCAN as single points on VASP's structures and spins, with its own PAW files and its own energies of the elements. It then searched each for a lower electronic state, with the spin free and the atoms held. The structures, the band edges, any change in a larger supercell and any hydrogen-like estimate are taken from the first calculation, so those aren't checked.", "levels_above_valence_band": {"(+1/0)": {"VASP_eV": 0.23, "dft_eV": 0.23, "difference_as_percent_of_the_gap": -0.7}, "(0/−1)": {"VASP_eV": 0.28, "dft_eV": 0.26, "difference_as_percent_of_the_gap": -2.6}}, "formation_energy_from_the_elements_in_mid_gap": {"VASP_eV": 2.67, "dft_eV": 2.67, "difference_as_percent": -0.1}, "search_by_charge": {"+1": "It found no state more than 0.05 eV lower.", "0": "It found no state more than 0.05 eV lower.", "−1": "It found no state more than 0.05 eV lower."}}, "g0w0": {"method": "Our DFT code ran G₀W₀ from r²SCAN, without spin–orbit coupling, on the host's own cell, with a k-mesh of 4×4×4, and on the defect's closed shells, with the supercell's 54 sites and one k-point. A closed shell's quasiparticle gives the level with the atoms held, and our own code corrects that for the cell's size, taking its charge as a point. VASP's energy of the relaxation that follows is added where an electron leaves, and subtracted where one arrives. A level that takes several electrons at once is the mean of its steps. These levels weren't converged in the cell's size or checked against measurements, and a d or f level can depend strongly on the functional from which G₀W₀ starts.", "host's_gap_eV": 0.74, "levels": {"(+1/0)": {"r²SCAN's_level_as_percent_of_HSE06's_gap": 30, "G₀W₀'s_level_above_its_valence_band_eV": 0.35, "as_percent_of_its_gap": 48, "steps": [{"from_charge": 1, "to_charge": 0, "G₀W₀'s_level_with_the_atoms_held_eV": 0.75, "r²SCAN's_relaxation_energy_eV": 0.36, "change_in_a_larger_supercell_eV": -0.04}]}, "(0/−1)": {"r²SCAN's_level_as_percent_of_HSE06's_gap": 36, "G₀W₀'s_level_above_its_valence_band_eV": 0.3, "as_percent_of_its_gap": 40, "steps": [{"from_charge": -1, "to_charge": 0, "G₀W₀'s_level_with_the_atoms_held_eV": 0.02, "r²SCAN's_relaxation_energy_eV": 0.21, "change_in_a_larger_supercell_eV": 0.07}]}}}}, "HSE06": {"method": {"name": "HSE06 supercell at one k-point, with the atoms relaxed from where r²SCAN left them after a search in PBEsol, and from the structures that were supplied afterwards, and corrected for its size, with r²SCAN's changes of energy in a larger supercell of 128 atoms at four k-points", "program": "Our DFT code, after the semilocal runs in VASP 6.6.1, with our own scripts for the search, the relaxations and the size correction", "known_error": "As it's run here, against 9 measured levels of interstitials (all in Si or Ge), this method was 0.13 eV off on average, or 12% of the gap (28% at worst), where guessing mid-gap is 26% off. Any that it didn't find in the gap (2) count as at its edge. That missed our pass mark, since it lacked over a fifth of the levels. It gave no value for 1 more. For impurities of all sorts it missed our pass mark in Ge, since it lacked over a fifth of the levels and it often mistook the change from one guest to another: 30 levels were 24% of the gap off on average, and mostly too high. The tests of the method as it's run here weren't blind: the calculation, and our rules for which values count, were refined after results on those cases had been seen, though nothing was fitted to them."}, "values": {"host_band_gap_eV": 0.76, "stable_charges": [1, 0, -1], "further_charges_may_be_stable": true, "transition_levels": [{"charges": "+1/0", "above_valence_band_eV": 0.29, "below_conduction_band_eV": 0.47}, {"charges": "0/-1", "above_valence_band_eV": 0.3, "below_conduction_band_eV": 0.46}], "capture_of_a_carrier": {"check_of_the_relaxation_energy": {"method": "r²SCAN in VASP, on its own structures, corrected for each cell's size", "in_the_first_supercell_at_one_k_point_eV": 0.51, "in_128_atoms_with_four_k_points_eV": 0.45, "note": "If the defect's level is nearly degenerate, those four can hide a real Jahn–Teller distortion, and that cell's value may itself be too low."}, "charge_before": 0, "captures": "electron", "zero_phonon_line_eV": 0.46, "relaxation_energy_eV": 0.53, "mean_phonon_energy_meV": 20, "huang_rhys_factor": null, "classical_barrier_to_nonradiative_capture_eV": 0.0, "emission_peak_if_radiative_eV": null, "emission_width_at_300_K_eV": null}}}, "DD-RSH-CAM": {"method": {"name": "DD-RSH-CAM supercell at one k-point, with the atoms relaxed from where r²SCAN left them after a search in PBEsol, and from the structures that were supplied afterwards, and corrected for its size, with r²SCAN's changes of energy in a larger supercell of 128 atoms at four k-points", "program": "Our DFT code, after the semilocal runs in VASP 6.6.1, with our own scripts for the search, the relaxations and the size correction", "known_error": "As it's run here, against 9 measured levels of interstitials (all in Si or Ge), this method was 0.23 eV off on average, or 20% of the gap (54% at worst), and mostly too high, where guessing mid-gap is 26% off. Any that it didn't find in the gap (2) count as at its edge. That missed our pass mark, since it lacked over a fifth of the levels. It gave no value for 1 more. For impurities of all sorts it missed our pass mark in Ge, since it lacked over a fifth of the levels and it often mistook the change from one guest to another: 30 levels were 23% of the gap off on average, and mostly too high. The tests of the method as it's run here weren't blind: the calculation, and our rules for which values count, were refined after results on those cases had been seen, though nothing was fitted to them."}, "values": {"host_band_gap_eV": 0.71, "stable_charges": [1, 0, -1], "further_charges_may_be_stable": true, "transition_levels": [{"charges": "+1/0", "above_valence_band_eV": 0.23, "below_conduction_band_eV": 0.48}, {"charges": "0/-1", "above_valence_band_eV": 0.33, "below_conduction_band_eV": 0.39}], "capture_of_a_carrier": {"check_of_the_relaxation_energy": {"method": "r²SCAN in VASP, on its own structures, corrected for each cell's size", "in_the_first_supercell_at_one_k_point_eV": 0.51, "in_128_atoms_with_four_k_points_eV": 0.45, "note": "If the defect's level is nearly degenerate, those four can hide a real Jahn–Teller distortion, and that cell's value may itself be too low."}, "charge_before": 0, "captures": "electron", "zero_phonon_line_eV": 0.39, "relaxation_energy_eV": 0.39, "mean_phonon_energy_meV": 21, "huang_rhys_factor": null, "classical_barrier_to_nonradiative_capture_eV": 0.0, "emission_peak_if_radiative_eV": null, "emission_width_at_300_K_eV": null}}}}, "agreement": "The functionals r²SCAN, HSE06 and DD-RSH-CAM agree that this defect can turn positive (a donor level) or negative (an acceptor level), and that it is stable at a charge of +1, 0 and −1. A level counts here however deep it is, and needn't dope the crystal. Further charges may be stable in each. Of the levels that can be compared, (0/−1) differs most: r²SCAN, HSE06 and DD-RSH-CAM put it 37%, 39% and 46% of the way up their gaps, and differ by 9% of the gap. These results aren't independent: they share the structures that were supplied, the hybrids otherwise start from r²SCAN's structures and spins, or from each other's, and try no other charge, and r²SCAN takes HSE06's band edges.", "formation_energy_from_the_elements_in_mid_gap": {"about": "The guest comes from its element at 0 K, and any atom that it replaces returns to its own, so no compound limits their chemical potentials. The Fermi level is in the middle of HSE06's gap, and each method has its own lowest charge there. The elements have r²SCAN's structures and magnetic orders in each method, but for weak moments and moves worth under 0.05 eV, and any change that r²SCAN found in a larger supercell is added in each. Unless it's noted otherwise, the r²SCAN and rev-vdW-DF2 values are VASP's, shifted by our DFT code's difference from it on single points in r²SCAN. The HSE06 value comes from the same code and supercells as its levels, with no dispersion forces. The rev-vdW-DF2 value comes from single points in VASP on r²SCAN's structures and spins, at each charge within 0.5 eV of the lowest in r²SCAN. HSE06's and rev-vdW-DF2's formation energies haven't been checked against measurements.", "r²SCAN": {"program": "VASP, shifted towards our DFT code", "charge": -1, "energy_eV": 2.67}, "HSE06": {"program": "our DFT code", "charge": -1, "energy_eV": 2.98, "by_charge_with_fermi_level_at_valence_band_top_eV": {"+1": 2.77, "0": 3.06, "−1": 3.36}}, "rev-vdW-DF2": {"program": "VASP, shifted towards our DFT code", "charge": -1, "energy_eV": 2.55}, "agreement": {"on_the_sign": "they agree", "spread_eV": 0.43, "spread_as_percent_of_the_mean_size": 16}}, "explaining_quantities": {"about": "These are for the first supercell, and the charges that came out stable, except those whose energy is only an estimate. Each functional relaxes from the last one's structure, and stops once it's predicted to gain under 8 meV more (16 in r²SCAN, after its first step), so distances may be a few hundredths of an Å off its own minimum, or still the last one's. One k-point can split bonds that should be equal, by as much as 6% for a soft centre in a narrow gap, and so a splitting of that size doesn't show a real distortion. A guest's move off its site may be false too. Orbitals are Kohn–Sham ones at the supercell's one k-point, which misses the band edges, and count from that functional's own valence-band top with no correction for the cell's charge, so they aren't transition levels. The nearest atoms needn't all be bonded.", "host_band_edges_on_r²SCAN's_structure_with_the_mean_potentials_aligned": {"r²SCAN": {"valence_band_top_eV": 0.0, "conduction_band_bottom_eV": 0.39}, "HSE06": {"valence_band_top_eV": -0.14, "conduction_band_bottom_eV": 0.62}}, "host_static_permittivity_in_r²SCAN_principal_values": [17.6, 17.6, 17.6], "r²SCAN": {"moments_and_shares": "within VASP's atomic spheres", "by_charge": {"+1": {"no_atom_moved_in_this_functional": true, "nearest_atoms_Å": {"Ge": [1.82, 1.89, 1.9, 3.38]}, "largest_move_of_a_host_atom_Å": 0.67, "the_cell's_moment_μB": 0, "highest_filled_orbital": {"eV": -0.42, "percent_on_the_guest": 1}, "lowest_empty_orbital": {"eV": 0.61, "percent_on_the_guest": 2}}, "0": {"nearest_atoms_Å": {"Ge": [1.84, 1.87, 1.89, 3.35]}, "largest_move_of_a_host_atom_Å": 0.81, "the_cell's_moment_μB": 1, "moment_on_the_guest_μB": 0.03, "highest_filled_orbital": {"eV": -0.03, "percent_on_the_guest": 3}, "lowest_empty_orbital": {"eV": 0.47, "percent_on_the_guest": 4}}, "-1": {"nearest_atoms_Å": {"Ge": [1.8, 1.82, 2.67, 3.02]}, "largest_move_of_a_host_atom_Å": 0.36, "the_cell's_moment_μB": 0, "highest_filled_orbital": {"eV": -0.21, "percent_on_the_guest": 24}, "lowest_empty_orbital": {"eV": 1.11, "percent_on_the_guest": 0}}}}, "HSE06": {"moments_and_shares": "Hirshfeld's and Voronoi's, in our DFT code", "by_charge": {"+1": {"nearest_atoms_Å": {"Ge": [1.81, 1.89, 1.89, 3.38]}, "largest_move_of_a_host_atom_Å": 0.68, "the_cell's_moment_μB": 0, "highest_filled_orbital": {"eV": -0.5, "percent_on_the_guest": 1}, "lowest_empty_orbital": {"eV": 0.95, "percent_on_the_guest": 3}}, "0": {"nearest_atoms_Å": {"Ge": [1.84, 1.86, 1.88, 3.36]}, "largest_move_of_a_host_atom_Å": 0.81, "the_cell's_moment_μB": 1, "moment_on_the_guest_μB": 0.04, "highest_filled_orbital": {"eV": -0.02, "percent_on_the_guest": 3}, "lowest_empty_orbital": {"eV": 0.79, "percent_on_the_guest": 4}}, "-1": {"nearest_atoms_Å": {"Ge": [1.76, 1.78, 2.67, 3.03]}, "largest_move_of_a_host_atom_Å": 0.35, "the_cell's_moment_μB": 0, "highest_filled_orbital": {"eV": -0.32, "percent_on_the_guest": 7}, "lowest_empty_orbital": {"eV": 1.48, "percent_on_the_guest": 0}}}}, "DD-RSH-CAM": {"moments_and_shares": "Hirshfeld's and Voronoi's, in our DFT code", "by_charge": {"+1": {"nearest_atoms_Å": {"Ge": [1.81, 1.88, 1.88, 3.38]}, "largest_move_of_a_host_atom_Å": 0.67, "the_cell's_moment_μB": 0, "highest_filled_orbital": {"eV": -0.46, "percent_on_the_guest": 1}, "lowest_empty_orbital": {"eV": 0.84, "percent_on_the_guest": 3}}, "0": {"nearest_atoms_Å": {"Ge": [1.83, 1.86, 1.88, 3.36]}, "largest_move_of_a_host_atom_Å": 0.81, "the_cell's_moment_μB": 1, "moment_on_the_guest_μB": 0.04, "highest_filled_orbital": {"eV": -0.02, "percent_on_the_guest": 3}, "lowest_empty_orbital": {"eV": 0.63, "percent_on_the_guest": 3}}, "-1": {"nearest_atoms_Å": {"Ge": [1.76, 1.78, 2.67, 3.04]}, "largest_move_of_a_host_atom_Å": 0.34, "the_cell's_moment_μB": 0, "highest_filled_orbital": {"eV": -0.29, "percent_on_the_guest": 3}, "lowest_empty_orbital": {"eV": 1.37, "percent_on_the_guest": 0}}}}}, "structure": {"host": {"relaxed_in": "r²SCAN", "relaxed_by": "our DFT code", "origin_choice": 2, "cell": {"a": 5.676}, "sites": [["Ge", "8a", 0.125, 0.125, 0.125]], "starting_structure": "a measured one from the Crystallography Open Database"}, "defect_in_r²SCAN": {"supercell_vectors_Å": [[8.515, -8.515, 0.0], [8.515, 0.0, 8.515], [0.0, -8.515, 8.515]], "the_16_nearest_atoms_from_the_guest_by_charge_Å": {"+1": [["Ge", 0.0, 0.0, 1.82], ["Ge", -1.27, 1.28, -0.57], ["Ge", 1.28, -1.28, -0.57], ["Ge", -2.87, -0.07, -1.78], ["Ge", -0.08, -2.87, -1.78], ["Ge", 2.88, 0.08, -1.78], ["Ge", 0.08, 2.88, -1.78], ["Ge", -1.55, -1.55, 2.76], ["Ge", 1.55, 1.56, 2.76], ["Ge", -1.45, -1.46, -3.22], ["Ge", 1.46, 1.46, -3.21], ["Ge", -2.71, 2.71, 1.09], ["Ge", 2.72, -2.71, 1.09], ["Ge", -2.84, -2.84, 1.13], ["Ge", 2.85, 2.85, 1.13], ["Ge", -1.41, -4.26, -0.27]], "0": [["Ge", -0.34, 0.35, 1.78], ["Ge", 1.27, -1.26, -0.53], ["Ge", -1.26, 1.27, -0.61], ["Ge", -0.06, -2.84, -1.78], ["Ge", 2.85, 0.07, -1.78], ["Ge", -2.89, -0.06, -1.81], ["Ge", 0.08, 2.9, -1.81], ["Ge", -1.53, -1.49, 2.75], ["Ge", 1.5, 1.54, 2.74], ["Ge", -1.47, -1.46, -3.24], ["Ge", 1.48, 1.48, -3.23], ["Ge", -2.68, 2.69, 1.03], ["Ge", 2.71, -2.7, 1.03], ["Ge", -2.84, -2.81, 1.13], ["Ge", 2.82, 2.85, 1.13], ["Ge", -1.43, -4.23, -0.29]], "-1": [["Ge", -0.49, 0.54, 1.65], ["Ge", 1.31, -1.26, -0.11], ["Ge", -1.85, 1.91, 0.24], ["Ge", -0.17, -2.69, -1.36], ["Ge", 2.75, 0.23, -1.35], ["Ge", -1.59, -1.12, -2.59], ["Ge", -3.02, 0.32, -1.21], ["Ge", 1.19, 1.66, -2.58], ["Ge", -0.25, 3.09, -1.21], ["Ge", -1.63, -1.13, 3.0], ["Ge", 1.19, 1.69, 2.98], ["Ge", 2.52, -2.46, 1.62], ["Ge", -0.21, 0.28, -4.07], ["Ge", -3.04, -2.54, 1.56], ["Ge", -1.62, -3.97, 0.15], ["Ge", 2.61, 3.11, 1.56]]}}}, "notes": {"on all the methods": ["Charges from +1 to −3 were calculated, in a supercell of 54 atoms whose images lie 12.0 Å apart. There, at one mean-value k-point, away from Γ, VASP relaxed 24 defect structures with PBEsol, and then, with r²SCAN, the best at each charge that the defect held. A relaxation stops, often at its first step in the second functional, once it is predicted to gain under 4 meV more in the first or 8 meV in the second (16 after its first step), and that gain is counted. One that runs out of steps may have up to 50 meV left. The size correction (after Kumagai and Oba) uses a static permittivity of 17.6. Across a direct gap of only 0.35 eV that permittivity may be too large, and so the correction too small. Of the structures in PBEsol, 12 began from random places, at a charge of −1. Where PBEsol left other forms near the best there, the lowest few were relaxed in r²SCAN too. Last, two in PBEsol began from the best structure of a nearby charge. That stage found no clearly lower state that is counted. Since the first supercell's size can decide between close structures, two more of them, at a charge of −1, were relaxed in r²SCAN in a larger one too. No clearly lower state came of that. After all that, two more structures were supplied, since other runs of ours suggested a lower state or a further stable charge. At +1 and 0 there were two that we had relaxed from a structure of a separate search of ours for the same defect, in which learned potentials proposed the starting structures and r²SCAN relaxed them in a wider supercell. Each was relaxed in r²SCAN in the first supercell and, if it was sound there, in the larger one, which decides. At +1 and 0 it gave the only state that the defect holds by itself in r²SCAN. This study's search in PBEsol hadn't reached +1 and 0. No such find was supplied at other charges, whose changes in the larger supercell stay as they were.", "But for what was supplied, only its likeliest places and some random ones were calculated, so a lower one may have been missed.", "A guest that takes a host atom's site, and leaves that atom between the others, can count as this defect too, but the search often misses such forms. The values aren't compared with those of the two as separate defects, which may cost less.", "Only the nearest neighbours are listed, so longer bonds may be left out.", "Every value leaves out spin–orbit coupling, which in r²SCAN narrows the host's gap by 0.09 eV (26%).", "The host was relaxed with its symmetry kept. On a coarser k-mesh that both codes took, VASP's gap with the supercell's PAW files differs from our DFT code's in HSE06 by −0.033 eV (−4.3%), and in DD-RSH-CAM by −0.028 eV (−4.0%).", "DD-RSH-CAM's share of exact exchange comes from the electronic permittivity in r²SCAN, and wasn't made self-consistent. Fitted to the screening in the random-phase approximation on r²SCAN's bands, its inverse range is 1.20 Å⁻¹.", "On r²SCAN's lattice Ge's conduction-band bottom lies at Γ in r²SCAN, and in HSE06 the valleys at Γ and L are level to within 0.01 eV. A shallow donor's estimate takes the mass at Γ, which is much lighter, so it is too shallow.", "The search can still miss a lower structure. In 91 settled defects of a random sample, twelve further random starting structures at each charge that they held lowered the least energy at some Fermi level by over 0.1 eV in 11, in r²SCAN's first supercell. The median of those falls was 0.4 eV (17% of the gap), and the largest 1.9 eV. Counting unstable charges too, 27 of 424 states fell by over 0.1 eV. This record's values include no such further random structures.", "To scale any error here, 0.1 eV is 13% of this crystal's gap in HSE06. The tests and other runs of ours that the methods' notes cite mostly used earlier builds of the programs."], "on r²SCAN": ["Aligned by the mean electrostatic potential, HSE06's valence-band top lies 0.14 eV below r²SCAN's, and its conduction-band bottom 0.23 eV above r²SCAN's, whose gap is 0.39 eV with the supercell's settings. Unless it is said below, a deep level stays put while those edges move, so its depth changes by that edge's shift.", "With r²SCAN, VASP also relaxed the states that are stable or nearly so in a larger supercell, of 128 atoms whose images lie 16.1 Å apart, and corrected them likewise. That changed their energies by +0.39 eV at +1, +0.35 eV at 0 and +0.41 eV at −1. In that cell they and the perfect crystal were last relaxed with four k-points in place of one, which by itself changed their energies by up to 0.25 eV. The results include those changes, while the structures and the relaxation that follows a capture are the first cell's. Any other charge takes the change of the nearest one that was repeated. Counting from the valence-band top, the first cell alone gave (+1/−1) at 0.24 eV. A still larger cell might move the formation energy by up to as much again, either way.", "At a charge of −1, it has 2 Ge at 1.81 Å. At a charge of 0, with one unpaired electron and 34% of the atoms' spin on one Ge, it has 3 Ge at 1.84 to 1.89 Å, and one Ge atom has moved 0.8 Å away from it. At a charge of +1, it has 3 Ge at 1.82 to 1.90 Å.", "From its element at 0 K, whatever else that would form, it costs 1.03 eV less.", "At a charge of 0 the defect can capture an electron from the conduction-band bottom, which frees 0.48 eV. The atoms then move, by 12.3 amu^½ Å in mass-weighted distance, and give 0.51 eV to phonons, which is more than that, so it gives off no light. By the forces that set off that motion, the phonons' mean energy is 20 meV. The two states' parabolas cross 0.00 eV up, which is the classical barrier to capture without light. Any error in HSE06's gap passes into these energies. Stiff modes rule the phonons' mean energy, and far softer ones the atoms' motion, so that Huang–Rhys factor can't be trusted. In our tests of an earlier version of this method in GaN, emission peaks were 0.15 to 0.9 eV too low, or 4 to 26% of its gap.", "The study stops at a charge of +1, though the defect may have more electrons to lose. So a level may be missing, and the formation energy too high where the Fermi level is low.", "With the Fermi level at the valence-band top, the formation energy is 6.62 eV at a charge of −2 and 7.48 eV at −3. By these runs those charges are never stable, and in a larger cell the defect may not keep them.", "N₂ is taken as no richer than at 1000 K and 1 bar, and all else is at 0 K.", "The charge 0 is stable by only 0.02 eV, which is within this method's error, so it may not be stable at all.", "The chemical potentials rest on energies at 0 K in r²SCAN, by our DFT code, of the elements, the host and any competing phases, each relaxed within its symmetry and searched for lower magnetic states in small cells. Those phases were picked from lists of known and predicted crystals by earlier calculations and learned potentials' estimates, so one may have been missed. Unmeasured cells that seem to be only the host with a little of the guest weren't counted."], "on HSE06": ["Our DFT code then relaxed the perfect cell and five of the defect's structures in HSE06, on the same lattice. The perfect cell's atoms hardly moved. The valence-band top is the perfect cell's highest level, moved by HSE06's step from its k-point to the true top, and the gap of 0.8 eV is HSE06's by our DFT code.", "At each structure's end our DFT code searched for a lower electronic state, with the net spin free. The atoms were held in that search, so it can miss a state that is lower only once they have moved. For the states that count it found none more than 0.03 eV lower.", "Last, this hybrid relaxed the defect straight from each supplied structure. At +1 and 0 that gave the state that counts, whose gain on relaxing is from there.", "With r²SCAN, VASP also relaxed the states that are stable or nearly so in a larger supercell, of 128 atoms whose images lie 16.1 Å apart, and corrected them likewise. That changed their energies by +0.39 eV at +1, +0.35 eV at 0 and +0.41 eV at −1. In that cell they and the perfect crystal were last relaxed with four k-points in place of one, which by itself changed their energies by up to 0.25 eV. HSE06 wasn't run in that cell, and its energies at those charges are given the same changes. Any other charge takes the change of the nearest one that was repeated.", "As the Fermi level rises through the gap, the defect's charge goes from +1 to 0, then −1. (+1/0) lies 0.29 eV above the valence-band top and 0.47 eV below the conduction-band bottom. (0/−1) lies 0.30 eV above the valence-band top and 0.46 eV below the conduction-band bottom.", "Counting from the valence-band top, the study from r²SCAN's energies, in the same gap, has (+1/0) at 0.23 eV; (0/−1) at 0.27 eV.", "At a charge of −1, it has 2 Ge at 1.76 to 1.78 Å. At a charge of 0, with one unpaired electron and 30% of the atoms' spin on one Ge, it has 3 Ge at 1.84 to 1.88 Å, and one Ge atom has moved 0.8 Å away from it. At a charge of +1, it has 3 Ge at 1.81 to 1.89 Å.", "The defect's own relaxation in HSE06 gained 0.01 eV at +1, 0.01 eV at 0, 0.04 eV at −1, 0.02 eV at −2 and 0.03 eV at −3.", "At a charge of 0 the defect can capture an electron from the conduction-band bottom, which frees 0.46 eV. The atoms then move, by 12.1 amu^½ Å in mass-weighted distance, and give 0.53 eV to phonons, which is more than that, so it gives off no light. By the forces that set off that motion, the phonons' mean energy is 20 meV. The two states' parabolas cross 0.00 eV up, which is the classical barrier to capture without light. Any error in HSE06's gap passes into these energies. Stiff modes rule the phonons' mean energy, and far softer ones the atoms' motion, so that Huang–Rhys factor can't be trusted. This hybrid's light, as it's calculated here, wasn't checked against measurement.", "The study stops at a charge of +1, though the defect may have more electrons to lose. So a level may be missing where the Fermi level is low.", "The charge 0 is stable by only 0.01 eV, which is within this method's error, so it may not be stable at all."], "on DD-RSH-CAM": ["Our DFT code then relaxed the perfect cell and five of the defect's structures in DD-RSH-CAM, on the same lattice. The perfect cell's atoms hardly moved. The valence-band top is the perfect cell's highest level, moved by DD-RSH-CAM's step from its k-point to the true top, and the gap of 0.7 eV is DD-RSH-CAM's by our DFT code. DD-RSH-CAM's share of exact exchange falls from 100% at short range to 6% at long range, which is the inverse of the crystal's electronic permittivity, and is half way between at 0.4 Å.", "At each structure's end our DFT code searched for a lower electronic state, with the net spin free. The atoms were held in that search, so it can miss a state that is lower only once they have moved. For the states that count it found none more than 0.03 eV lower.", "Last, this hybrid relaxed the defect straight from each supplied structure. At +1 and 0 that gave the state that counts, whose gain on relaxing is from there.", "With r²SCAN, VASP also relaxed the states that are stable or nearly so in a larger supercell, of 128 atoms whose images lie 16.1 Å apart, and corrected them likewise. That changed their energies by +0.39 eV at +1, +0.35 eV at 0 and +0.41 eV at −1. In that cell they and the perfect crystal were last relaxed with four k-points in place of one, which by itself changed their energies by up to 0.25 eV. DD-RSH-CAM wasn't run in that cell, and its energies at those charges are given the same changes. Any other charge takes the change of the nearest one that was repeated.", "As the Fermi level rises through the gap, the defect's charge goes from +1 to 0, then −1. (+1/0) lies 0.23 eV above the valence-band top and 0.48 eV below the conduction-band bottom. (0/−1) lies 0.33 eV above the valence-band top and 0.39 eV below the conduction-band bottom.", "Counting from the valence-band top, the study from r²SCAN's energies, in HSE06's gap of 0.8 eV, has (+1/0) at 0.23 eV; (0/−1) at 0.27 eV. That puts (+1/0) 0.53 eV and (0/−1) 0.48 eV below HSE06's conduction-band bottom.", "At a charge of −1, it has 2 Ge at 1.76 to 1.78 Å. At a charge of 0, with one unpaired electron, it has 3 Ge at 1.83 to 1.88 Å, and one Ge atom has moved 0.8 Å away from it. At a charge of +1, it has 3 Ge at 1.81 to 1.88 Å.", "The defect's own relaxation in DD-RSH-CAM gained 0.02 eV at +1, 0.03 eV at 0, 0.04 eV at −1, 0.04 eV at −2 and 0.05 eV at −3.", "At a charge of 0 the defect can capture an electron from the conduction-band bottom, which frees 0.39 eV. The atoms then move, by 12.7 amu^½ Å in mass-weighted distance, and give 0.39 eV to phonons, which is more than that, so it gives off no light. By the forces that set off that motion, the phonons' mean energy is 21 meV. The two states' parabolas cross 0.00 eV up, which is the classical barrier to capture without light. Any error in DD-RSH-CAM's gap passes into these energies. Stiff modes rule the phonons' mean energy, and far softer ones the atoms' motion, so that Huang–Rhys factor can't be trusted. This hybrid's light, as it's calculated here, wasn't checked against measurement.", "The study stops at a charge of +1, though the defect may have more electrons to lose. So a level may be missing where the Fermi level is low.", "The charge 0 is stable by only 0.05 eV, which is within this method's error, so it may not be stable at all."]}, "run_times": ["HSE06 single point, with a search for lower states, in our DFT code (54 atoms): 12 s on one H200.", "HSE06 relaxation, with a search for lower states, in our DFT code, 4 runs (54 to 55 atoms): 17 to 30 s each on one H200.", "HSE06 band edges of the host in our DFT code (2 atoms): 9 s on 16 vCPUs (AMD EPYC).", "DD-RSH-CAM single point, with a search for lower states, in our DFT code (54 atoms): 24 s on one H200.", "DD-RSH-CAM relaxation, with a search for lower states, in our DFT code, 4 runs (54 to 55 atoms): 12 to 43 s each on one H200.", "DD-RSH-CAM band edges of the host in our DFT code (2 atoms): 11 s on 16 vCPUs (AMD EPYC).", "HSE06 relaxation, with a search for lower states, in our DFT code, 3 runs (55 atoms): 15 to 22 s each on one H100.", "HSE06 single point, with a search for lower states, in our DFT code (55 atoms): 11 s on one H100.", "DD-RSH-CAM relaxation, with a search for lower states, in our DFT code, 3 runs (55 atoms): 23 to 49 s each on one H100.", "DD-RSH-CAM single point, with a search for lower states, in our DFT code (55 atoms): 12 s on one H100.", "HSE06 single point of a reference in our DFT code (2 atoms): 8 s on 8 vCPUs (AMD EPYC).", "r²SCAN single point, with a search for lower states, in our DFT code, 4 runs (54 to 55 atoms): 63 to 140 s each on 8 vCPUs (AMD EPYC, AMD EPYC 9755, Intel Xeon).", "r²SCAN single point of a reference in our DFT code (2 atoms): 3 s on 8 vCPUs (AMD EPYC).", "G₀W₀ of the host in our DFT code (2 atoms): 10 s on 16 vCPUs (Intel Xeon).", "G₀W₀ of a doped supercell in our DFT code, 2 runs (55 atoms): 78 to 79 s each on 16 vCPUs (AMD EPYC)."]}